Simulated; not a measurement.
{"formula": "Ta6NbIr", "space_group": "Cmmm", "property": "Mössbauer parameters", "of": {"nucleus": "193Ir"}, "method": {"name": "r²SCAN", "program": "dft", "known_error": "These runs use's own PAW data, which differ from the ground state's."}, "notes": ["Spin–orbit coupling is left out, which can move the gradients at and beside Ta and Ir. In our tests it moved some heavy elements' by next to nothing, and Bi's in Bi₂Se₃ by over half."], "values": {"sites": {"Ir": {"isomer_shift_mm_per_s": 1.17, "quadrupole_splitting_mm_per_s": 0.33, "Vzz_1e21_V_per_m2": 2.07, "asymmetry": 0.37, "Vzz_axis": "along c"}}}, "structure": {"cell": {"a": 6.534, "b": 9.186, "c": 4.62}, "sites": [["Ta", "4e", 0.25, 0.25, 0], ["Ta", "4h", 0.2511, 0, 0.5], ["Ta", "4j", 0, 0.2479, 0.5], ["Nb", "2a", 0, 0, 0], ["Ir", "2b", 0.5, 0, 0]], "relaxed_in": "r²SCAN", "starting_structure": "a calculated one from the Alexandria database"}, "ground_state": {"method": "r²SCAN", "program": "dft", "energy_above_hull_meV_per_atom": 40, "magnetic_order": "none"}, "notes_on_the_results": {"notes": ["The parameters are for atoms at rest. Velocities are for the γ ray of 73 keV. The splitting has the sign of eQVzz, for the ground level's tabulated quadrupole moment Q of +751 mb (Stone, IAEA, INDC(NDS)-0833, 2021).", "At Ir, a coarser mesh of k-points changes the quadrupole splitting by 0.02 mm/s.", "By Löwdin's projections in the DFT code, Ir's d orbitals hold 7.79 electrons, and dxy + dx²−y² − (dxz + dyz)/2 − dz² is +0.01, with z along the axis of Vzz. These counts move charge from anions to cations, so they compare only between sites with like neighbours, and to about 0.03 electron. A positive imbalance makes Vzz more positive, but uneven p orbitals, which aren't counted, often outweigh it.", "The isomer shift is against Ir metal, from the density at the nucleus by a straight line that is fitted to the measured shifts of 7 sites. So few sites make the known error itself unsure, and five of them are complex ions, which we calculated in salts of our own choice."]}, "run_times": {"this_property": ["r²SCAN single point with electric field gradients (8 atoms, 2,808 k-points): 1.7 min on 4 vCPUs (Intel Xeon).", "r²SCAN single point with electric field gradients on a coarser k-mesh as a check (8 atoms, 1,408 k-points): 2.0 min on 4 vCPUs (Intel Xeon).", "r²SCAN single point (8 atoms, 672 k-points): 27 s on 4 vCPUs (AMD EPYC).", "Together these used 17 vCPU-minutes."]}}